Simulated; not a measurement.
{"formula": "Ba13Sn8Si6As22", "space_group": "I-42m", "property": "point defect", "of": {"defect": "Ba on Sn's site"}, "method": {"name": "DD-RSH-CAM supercell at one k-point, with the atoms held where r²SCAN+rVV10 left them after a search in PBEsol, and corrected for its size", "program": "VASP 6.6.1, with our DFT code for the band gap and the permittivities, and pydefect 0.10.1 for the correction"}, "notes": ["Charges from +2 to −2 were calculated, in a supercell of 49 atoms whose images lie 12.3 Å apart. There, at one mean-value k-point, away from Γ, VASP relaxed 17 defect structures with PBEsol, and then, with r²SCAN+rVV10, the best at each charge that the defect held. A relaxation stops, often at its first step in the second functional, once it is predicted to gain under 4 meV more in the first or 8 meV in the second, and that gain is counted. One that runs out of steps may have up to 50 meV left. The size correction (after Kumagai and Oba) uses a static permittivity taken as 20 to 23 by axis. In our DFT code's perturbation theory with r²SCAN a polar vibration is too near zero in frequency to fix the permittivity, and that vibration is taken as real and very soft.", "An electron that might trap itself beside it wasn't sought. Only the nearest neighbours are listed, so longer bonds may be left out."], "caution": "The crystal's structure or ground state is in some doubt; see the notes after the results.", "values": {"host_band_gap_eV": 1.18, "stable_charges": [0], "transition_levels": []}, "structure": {"cell": {"a": 14.488, "c": 13.624}, "sites": [["Ba", "2a", 0, 0, 0], ["Ba", "8i", 0.1675, 0.1675, 0.326], ["Ba", "16j", 0.1255, 0.367, 0.5844], ["Sn", "16j", 0.0497, 0.2279, 0.8334], ["Si", "4d", 0, 0.5, 0.25], ["Si", "8i", 0.0846, 0.0846, 0.5994], ["As", "4e", 0, 0, 0.2844], ["As", "8g", 0.1868, 0, 0.5], ["As", "8i", 0.1695, 0.1695, 0.9738], ["As", "8i", 0.1791, 0.1791, 0.6981], ["As", "16j", 0.0922, 0.3982, 0.3444]], "relaxed_in": "r²SCAN+rVV10", "starting_structure": "a measured one from the Crystallography Open Database"}, "ground_state": {"method": "r²SCAN+rVV10", "program": "our DFT code", "energy_above_hull_meV_per_atom": 0, "magnetic_order": "none"}, "notes_on_the_results": {"notes": ["VASP then ran DD-RSH-CAM on two of the defect's structures and on the perfect cell, with the atoms held. Those are the states that were stable in r²SCAN or might become so, and the hybrid hasn't tested any other charge. The valence-band top is the perfect cell's highest level, moved by r²SCAN's step from its k-point to the true top, and the gap of 1.2 eV is DD-RSH-CAM's by our DFT code. These values leave out spin–orbit coupling, which narrows the ground state's gap by 0.02 eV. DD-RSH-CAM's share of exact exchange falls from 100% at short range to 9% at long range, which is the inverse of the crystal's electronic permittivity, and is half way between at 0.4 Å.", "The defect is neutral at every Fermi level, with no level found in the gap. No positive state was found to be stable in the gap (though the crossing (+2/0) lies only 0.12 eV inside the valence band). No negative state was found to be stable in the gap.", "Counting from the valence-band top, the study from r²SCAN+rVV10's energies, in HSE06's gap of 1.2 eV, has no level in the gap.", "At a charge of 0, it has 5 As at 3.15 to 3.55 Å, 1 Ba at 3.69 Å, 1 Sn at 3.76 Å and 1 Si at 3.83 Å, where Sn had 3 As at 2.72 Å, 1 Ba at 3.57 Å, 1 Sn at 3.65 Å and 1 Si at 3.84 Å, and lies 0.7 Å off the site.", "The remaining notes are on the crystal's structure and ground state.", "At its size, the gap in r²SCAN+rVV10 is typically 20 to 40% too narrow, by our tests, and can be under half the real one."], "on_the_method": {"known_error": "This sort of defect wasn't checked systematically, but donors' levels deeper than 0.1 eV were 0.4 eV from measured ones on average, and anion vacancies' 0.2 eV."}}, "run_times": {"this_property": ["Our DFT code, r²SCAN DFPT permittivity and Born charges with their ground state (49 atoms, 3×3×3 k-mesh, further k-points of its own for the field's response): 2.4 min on 16 vCPUs (Intel Xeon).", "Our DFT code, RPA@r²SCAN dielectric matrix at one q-point with its ground state (49 atoms, 1 k-point, 5,965 empty bands, 100 eV screening cutoff): 12 min on 16 vCPUs (Intel Xeon).", "Our DFT code, DD-RSH-CAM single point (49 atoms, 4 k-points): 6.7 min on 32 vCPUs (AMD EPYC).", "Our DFT code, DD-RSH-CAM's screened stand-in single point with band energies (49 atoms, 4 k-points, bands at 1 k-point): 8.2 min on 32 vCPUs (AMD EPYC).", "Our DFT code, r²SCAN single point (49 atoms, 2×2×2 k-mesh): 42 s on 4 vCPUs (AMD EPYC).", "Our DFT code, r²SCAN single point (49 atoms, 3×3×3 k-mesh): 23 s on 16 vCPUs (AMD EPYC).", "Our DFT code, r²SCAN single point with band energies, 4 runs (49 atoms): from 41 s (3×3×3 k-mesh, bands at 4 k-points) to 87 s (2×2×2 k-mesh, bands at 30 k-points) on 16 vCPUs, summing to 4.3 min.", "Our DFT code, HSE06 single point with band energies (49 atoms, 4 k-points, bands at 1 k-point): 15 min on 32 vCPUs (Intel Xeon).", "Our DFT code, r²SCAN DFPT Γ-point phonons, permittivity and Born charges with their ground state (49 atoms, 3×3×3 k-mesh, further k-points of its own for the field's response): 40 min on 16 vCPUs (Intel Xeon).", "Our DFT code, r²SCAN DFPT Γ-point phonons with their ground state (49 atoms, 4×4×4 k-mesh): 44 min on 16 vCPUs (Intel Xeon).", "pydefect, finite-size charge corrections, 15 runs: 1 to 2 s each on 4 vCPUs (AMD EPYC), summing to 29 s.", "Its runs, timed or not, include those on the perfect crystal, and the semilocal search for the defect's structures."]}}